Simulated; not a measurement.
{"formula": "AgFeCr2O8", "space_group": "P-3m1", "property": "magnetic ordering temperature, exchange couplings and magnons", "method": {"name": "r²SCAN+U (U = 2.5 eV on Fe and 1 eV on Cr) fit to collinear orders' energies, with a classical Monte Carlo", "program": "The DFT code and UppASD 6.0.2", "known_error": "On oxides and fluorides with a U it was mostly too low, and came within a quarter of the measured ordering temperature for 7 of 9 in our first test but only 1 of 11 in a second, where it gave 0.1 to 2 times the measured one, and it was far too high for a ferromagnetic iodide."}, "notes": ["These values belong to the calculated collinear order, which may well not be the real one, and another order would have others.", "The couplings are from the energies of collinear orders, with the relaxed crystal held. 6 runs were made, in cells of up to 24 atoms. The k-meshes have 36 points.", "The model leaves out anisotropy, which can hold a collinear order against a small gain.", "The Curie–Weiss temperature is much rougher than an ordering temperature, and can have the wrong sign where couplings compete.", "A coupling's neighbours are the number of such pairs that an atom of its first site has, on average.", "With the same couplings, quantum spins S would have mean-field and Curie–Weiss temperatures (S + 1)/S times as large as these classical ones.", "With a U the couplings and magnons may still be too strong. Classical spins order too low, which can hide that in the temperature.", "The remaining notes are on the crystal's structure and ground state.", "In our tests on oxides, the gap in r²SCAN with a U missed measured ones by 0.5 eV on average, and was about as often too wide as too narrow.", "r²SCAN+U can choose the wrong magnetic order, or give one to a crystal that really has none."], "caution": "Some of these results are doubtful; see the notes after them.", "values": {"curie_temperature_K": null, "mean_field_temperature_K": null, "curie_weiss_temperature_K": 5.6, "model_keeps_the_order": false, "magnon_bandwidth_meV": null, "mean_spins_with_what_they_induce_μB": {"Fe": 5.0}, "chief_couplings": [{"pair": "Fe–Fe", "distance_Å": 5.48, "neighbours": 6, "J_meV": 0.26}, {"pair": "Fe–Fe", "distance_Å": 6.31, "neighbours": 2, "J_meV": 0.05}, {"pair": "Fe–Fe", "distance_Å": 8.36, "neighbours": 12, "J_meV": -0.02}]}, "structure": {"cell": {"a": 5.475, "c": 6.312}, "sites": [["Ag", "1a", 0, 0, 0], ["Fe", "1b", 0, 0, 0.5], ["Cr", "2d", "1/3", "2/3", 0.2261], ["O", "2d", "1/3", "2/3", 0.9751], ["O", "6i", 0.1667, 0.8333, 0.3087]], "relaxed_in": "r²SCAN+U (U = 2.5 eV on Fe and 1 eV on Cr)", "starting_structure": "a calculated one from the Alexandria database"}, "ground_state": {"method": "r²SCAN+U", "program": "dft", "energy_above_hull_meV_per_atom": 27, "magnetic_order": "ferromagnetic", "kind_of_order_is_decided_in_this_method": false}, "notes_on_the_results": {"notes": ["They are fitted to E = −Σ J e·e over pairs of unit vectors, so a positive J favours parallel spins. There are 3 couplings, out to 8.4 Å, which take in those of longer bonds. They have as many terms as there are energies, so nothing tests the fit. One of the orders lies 0.10 meV per spin below the calculated order.", "All of one atom's couplings add up to: Fe +1.45 meV.", "Cooled in UppASD, the model ends in another collinear order, 0.10 meV per spin below this order. That gain is 12.2% of the cooled state's energy. In that state the Fe–Fe pairs at 6.31 Å that are parallel in this order have a mean cosine of −1.00, and the Fe–Fe pairs at 8.36 Å that are parallel in this order have a mean cosine of −1.00.", "In a classical Monte Carlo (UppASD) the cooled state orders at 4.3 K, against 6.4 K in mean field. Since that state isn't the collinear order that was calculated, neither of its temperatures is given as a value.", "The remaining notes are on the crystal's structure and ground state.", "The magnetic order is undecided, since the lowest states are too close to rank with confidence."]}, "run_times": {"this_property": ["r²SCAN+U single point, 4 runs (24 atoms, 36 k-points, spin-polarised): 7 to 12 s each on 16 vCPUs (AMD EPYC), summing to 37 s.", "r²SCAN+U single point, 2 runs (24 atoms, 36 k-points, spin-polarised): 16 to 18 s each on 4 vCPUs (AMD EPYC).", "UppASD, classical Heisenberg Monte Carlo temperature scan with the model's ground state (1 spin and 10 couplings per cell, supercells of some thousands of spins): 26 s on 16 vCPUs (Intel Xeon).", "Together these used 19 vCPU-minutes."]}}